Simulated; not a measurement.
{"series": "A free film of polar orthorhombic (Pca2₁) ZrO2 with (001) faces, 6 layers of cations thick, at its crystal's own lattice, with both faces ended alike", "what_changes": "the ending", "about": "These values are gathered from the members' own records, and the series may have further members that aren't given here. A pair of members is compared in the methods that have both. The methods disagree on it if two put it in opposite orders, each by more than any stated margin, and it's otherwise too close to tell if one is within that margin. Signs are counted likewise. A percentage is null where the mean size is within the margin. Agreement between methods doesn't show that they're right.", "quantities": [{"quantity": "the film's gap, in eV", "methods_and_checks": [{"for": ["bare"], "about": "Single points, in VASP unless another code is named, on r²SCAN+rVV10 structures that the learned potential PET-MAD searched, at 0 K with static nuclei. One-shot HSE06 is HSE06's energy and levels on r²SCAN+rVV10's orbitals, without self-consistency. The crystals' ionisation energies in HSE06, one-shot or self-consistent, against 9 from photoemission on oxides and GaN: 7% off on average (our mark is 10%), and 3 are too large in size; the changes between them are 71% off (mark 50%), and 24 of 27 go the right way. This missed our marks. A search with twice the effort, from another seed, found a lower form, by over 0.02 J/m², in 0 of 40 bare films that keep their phase. The largest gain was 0.00 J/m², or 0% of their mean surface energy. The records give the forms so found, but a film with no such start may have missed as much. One-shot gaps are wider than self-consistent ones by 10% in TiO2, 32% in CeO2, and within 5% of them in our other compounds that had both."}, {"for": ["1 × (H2O taken up) on each face", "2 × (H2O taken up) on each face", "3 × (H2O taken up) on each face", "4 × (H2O taken up) on each face", "1 × (HF taken up) on each face", "2 × (HF taken up) on each face", "1 × (HCl taken up) on each face", "2 × (HCl taken up) on each face", "1 × (NH3 taken up) on each face", "2 × (NH3 taken up) on each face", "1 × (O replaced by NH) on each face", "2 × (O replaced by NH) on each face"], "about": "Single points, in VASP unless another code is named, on r²SCAN+rVV10 structures that the learned potential PET-MAD searched, at 0 K with static nuclei. One-shot HSE06 is HSE06's energy and levels on r²SCAN+rVV10's orbitals, without self-consistency. The crystals' ionisation energies in HSE06, one-shot or self-consistent, against 9 from photoemission on oxides and GaN: 7% off on average (our mark is 10%), and 3 are too large in size; the changes between them are 71% off (mark 50%), and 24 of 27 go the right way. This missed our marks. A search with twice the effort, from another seed, found a lower form, by over 0.02 J/m², in 3 of 34 films with an ending or moved ions that keep their phase. The largest gain was 0.09 J/m², or 8% of their mean surface energy. The records give the forms so found, but a film with no such start may have missed as much. With hydrogen on the faces, the levels depend on which of several nearly tied arrangements is lowest. In 33 of our first 94 watered films with several forms, those within 0.1 eV of each other differed by over 0.5 eV in the vacuum's step, and by up to 1.9 eV, or 30% of an ionisation energy. One-shot gaps are wider than self-consistent ones by 10% in TiO2, 32% in CeO2, and within 5% of them in our other compounds that had both."}, {"for": ["1 × (O replaced by 2 F) on each face", "2 × (O replaced by 2 F) on each face", "1 × (O replaced by 2 Cl) on each face", "1 × (3 O replaced by 2 N) on each face", "1 × (O added as a peroxide) on each face", "2 × (O added as a peroxide) on each face"], "about": "Single points, in VASP unless another code is named, on r²SCAN+rVV10 structures that the learned potential PET-MAD searched, at 0 K with static nuclei. One-shot HSE06 is HSE06's energy and levels on r²SCAN+rVV10's orbitals, without self-consistency. The crystals' ionisation energies in HSE06, one-shot or self-consistent, against 9 from photoemission on oxides and GaN: 7% off on average (our mark is 10%), and 3 are too large in size; the changes between them are 71% off (mark 50%), and 24 of 27 go the right way. This missed our marks. A search with twice the effort, from another seed, found a lower form, by over 0.02 J/m², in 3 of 34 films with an ending or moved ions that keep their phase. The largest gain was 0.09 J/m², or 8% of their mean surface energy. The records give the forms so found, but a film with no such start may have missed as much. One-shot gaps are wider than self-consistent ones by 10% in TiO2, 32% in CeO2, and within 5% of them in our other compounds that had both."}], "members": [{"member": "bare", "note": "It has left its phase, as it was cut, and its middle fits the monoclinic (P2₁/c) crystal.", "r²SCAN+rVV10": 3.98, "one-shot HSE06": 5.18, "HSE06": 5.06}, {"member": "1 × (H2O taken up) on each face", "note": "It has left its phase, as it was cut.", "r²SCAN+rVV10": 4.32, "one-shot HSE06": 5.55, "HSE06": 5.45}, {"member": "2 × (H2O taken up) on each face", "note": "It has left its phase, as it was cut.", "r²SCAN+rVV10": 4.54, "one-shot HSE06": 5.48, "HSE06": 5.27}, {"member": "3 × (H2O taken up) on each face", "note": "It has left its phase, as it was cut. Some of its molecules are on no cation, and its levels depend on how those are turned, so they aren't compared."}, {"member": "4 × (H2O taken up) on each face", "note": "It has left its phase, as it was cut. Some of its molecules are on no cation, and its levels depend on how those are turned, so they aren't compared."}, {"member": "1 × (HF taken up) on each face", "note": "It has left its phase, as it was cut.", "r²SCAN+rVV10": 4.34, "one-shot HSE06": 5.55, "HSE06": 5.45}, {"member": "2 × (HF taken up) on each face", "note": "It has left its phase, as it was cut.", "r²SCAN+rVV10": 4.54, "one-shot HSE06": 5.75, "HSE06": 5.66}, {"member": "1 × (HCl taken up) on each face", "note": "It has left its phase, as it was cut, and its middle fits the monoclinic (P2₁/c) crystal.", "r²SCAN+rVV10": 3.8, "one-shot HSE06": 4.94, "HSE06": 4.81}, {"member": "2 × (HCl taken up) on each face", "note": "It has left its phase, as it was cut, and its middle fits the polar orthorhombic (Pca2₁) crystal.", "r²SCAN+rVV10": 3.79, "one-shot HSE06": 4.89, "HSE06": 4.72}, {"member": "1 × (NH3 taken up) on each face", "note": "It has left its phase, as it was cut, and its middle fits the monoclinic (P2₁/c) crystal.", "r²SCAN+rVV10": 4.04, "one-shot HSE06": 5.22, "HSE06": 5.12}, {"member": "2 × (NH3 taken up) on each face", "note": "It has left its phase, as it was cut, and its middle fits the monoclinic (P2₁/c) crystal. The first empty level of the film lies so near the vacuum's that it may be a state of the vacuum.", "r²SCAN+rVV10": 3.91, "one-shot HSE06": 4.56, "HSE06": 4.45}, {"member": "1 × (O replaced by 2 F) on each face", "note": "It has left its phase, as it was cut, and its middle fits the monoclinic (P2₁/c) crystal.", "r²SCAN+rVV10": 4.15, "one-shot HSE06": 5.34, "HSE06": 5.24}, {"member": "2 × (O replaced by 2 F) on each face", "note": "It has left its phase, as it was cut, and its middle fits the monoclinic (P2₁/c) crystal.", "r²SCAN+rVV10": 4.46, "one-shot HSE06": 5.67, "HSE06": 5.58}, {"member": "1 × (O replaced by 2 Cl) on each face", "note": "It has left its phase, as it was cut, and its middle fits the polar orthorhombic (Pca2₁) crystal.", "r²SCAN+rVV10": 3.25, "one-shot HSE06": 4.37, "HSE06": 4.23}, {"member": "1 × (O replaced by NH) on each face", "note": "It has left its phase, as it was cut, and its middle fits the monoclinic (P2₁/c) crystal.", "r²SCAN+rVV10": 3.09, "one-shot HSE06": 4.08, "HSE06": 3.99}, {"member": "2 × (O replaced by NH) on each face", "note": "It has left its phase, as it was cut, and its middle fits the monoclinic (P2₁/c) crystal.", "r²SCAN+rVV10": 3.6, "one-shot HSE06": 4.54, "HSE06": 4.43}, {"member": "1 × (3 O replaced by 2 N) on each face", "note": "It has left its phase, as it was cut, and its middle fits the monoclinic (P2₁/c) crystal.", "r²SCAN+rVV10": 2.59, "one-shot HSE06": 3.55, "HSE06": 3.43}, {"member": "1 × (O added as a peroxide) on each face", "note": "It has left its phase, as it was cut, and its middle fits the monoclinic (P2₁/c) crystal.", "r²SCAN+rVV10": 3.77, "one-shot HSE06": 5.12, "HSE06": 5.01}, {"member": "2 × (O added as a peroxide) on each face", "note": "It has left its phase, as it was cut.", "r²SCAN+rVV10": 3.28, "one-shot HSE06": 4.61, "HSE06": 4.45}], "agreement": {"margin": 0.05, "all methods": {"on_each_member's_sign": {"agree": 17, "disagree": 0}, "on_each_pair's_order": {"agree": 118, "disagree": 7, "too_close_to_tell": 11}}, "one-shot HSE06 against r²SCAN+rVV10": {"on_each_member's_sign": {"agree": 17, "disagree": 0}, "on_each_pair's_order": {"agree": 120, "disagree": 7, "too_close_to_tell": 9}, "mean_difference": 1.11, "mean_absolute_difference_as_percent_of_the_mean_size": 29.0, "mean_absolute_difference_in_changes_between_members_as_percent_of_their_mean_size": 29.6}, "HSE06 against r²SCAN+rVV10": {"on_each_member's_sign": {"agree": 17, "disagree": 0}, "on_each_pair's_order": {"agree": 119, "disagree": 6, "too_close_to_tell": 11}, "mean_difference": 0.994, "mean_absolute_difference_as_percent_of_the_mean_size": 25.8, "mean_absolute_difference_in_changes_between_members_as_percent_of_their_mean_size": 31.6}}}, {"quantity": "the vacuum's level beside the polarisation's negative face, over that beside its positive one, in eV", "methods_and_checks": [{"for": ["bare"], "about": "Single points, in VASP unless another code is named, on r²SCAN+rVV10 structures that the learned potential PET-MAD searched, at 0 K with static nuclei. One-shot HSE06 is HSE06's energy and levels on r²SCAN+rVV10's orbitals, without self-consistency. It hasn't been checked against measurements. A search with twice the effort, from another seed, found a lower form, by over 0.02 J/m², in 0 of 40 bare films that keep their phase. The largest gain was 0.00 J/m², or 0% of their mean surface energy. The records give the forms so found, but a film with no such start may have missed as much."}, {"for": ["1 × (H2O taken up) on each face", "2 × (H2O taken up) on each face", "1 × (HF taken up) on each face", "2 × (HF taken up) on each face", "1 × (HCl taken up) on each face", "2 × (HCl taken up) on each face", "1 × (NH3 taken up) on each face", "2 × (NH3 taken up) on each face", "1 × (O replaced by NH) on each face", "2 × (O replaced by NH) on each face"], "about": "Single points, in VASP unless another code is named, on r²SCAN+rVV10 structures that the learned potential PET-MAD searched, at 0 K with static nuclei. One-shot HSE06 is HSE06's energy and levels on r²SCAN+rVV10's orbitals, without self-consistency. It hasn't been checked against measurements. A search with twice the effort, from another seed, found a lower form, by over 0.02 J/m², in 3 of 34 films with an ending or moved ions that keep their phase. The largest gain was 0.09 J/m², or 8% of their mean surface energy. The records give the forms so found, but a film with no such start may have missed as much. With hydrogen on the faces, the levels depend on which of several nearly tied arrangements is lowest. In 33 of our first 94 watered films with several forms, those within 0.1 eV of each other differed by over 0.5 eV in the vacuum's step, and by up to 1.9 eV, or 30% of an ionisation energy."}, {"for": ["1 × (O replaced by 2 F) on each face", "2 × (O replaced by 2 F) on each face", "1 × (O replaced by 2 Cl) on each face", "1 × (3 O replaced by 2 N) on each face", "1 × (O added as a peroxide) on each face", "2 × (O added as a peroxide) on each face"], "about": "Single points, in VASP unless another code is named, on r²SCAN+rVV10 structures that the learned potential PET-MAD searched, at 0 K with static nuclei. One-shot HSE06 is HSE06's energy and levels on r²SCAN+rVV10's orbitals, without self-consistency. It hasn't been checked against measurements. A search with twice the effort, from another seed, found a lower form, by over 0.02 J/m², in 3 of 34 films with an ending or moved ions that keep their phase. The largest gain was 0.09 J/m², or 8% of their mean surface energy. The records give the forms so found, but a film with no such start may have missed as much."}], "members": [{"member": "bare", "note": "It has left its phase, as it was cut, and its middle fits the monoclinic (P2₁/c) crystal.", "r²SCAN+rVV10": 0.0, "r²SCAN": 0.0, "PBEsol": 0.0, "LDA": 0.0}, {"member": "1 × (H2O taken up) on each face", "note": "It has left its phase, as it was cut.", "r²SCAN+rVV10": 0.42, "r²SCAN": 0.42, "PBEsol": 0.42, "LDA": 0.43}, {"member": "2 × (H2O taken up) on each face", "note": "It has left its phase, as it was cut.", "r²SCAN+rVV10": 0.34, "r²SCAN": 0.34, "PBEsol": 0.34, "LDA": 0.35}, {"member": "1 × (HF taken up) on each face", "note": "It has left its phase, as it was cut.", "r²SCAN+rVV10": 0.2, "r²SCAN": 0.2, "PBEsol": 0.19, "LDA": 0.19}, {"member": "2 × (HF taken up) on each face", "note": "It has left its phase, as it was cut.", "r²SCAN+rVV10": 0.01, "r²SCAN": 0.01, "PBEsol": 0.0, "LDA": 0.01}, {"member": "1 × (HCl taken up) on each face", "note": "It has left its phase, as it was cut, and its middle fits the monoclinic (P2₁/c) crystal.", "r²SCAN+rVV10": -0.85, "r²SCAN": -0.85, "PBEsol": -0.81, "LDA": -0.83}, {"member": "2 × (HCl taken up) on each face", "note": "It has left its phase, as it was cut, and its middle fits the polar orthorhombic (Pca2₁) crystal.", "r²SCAN+rVV10": 0.01, "r²SCAN": 0.01, "PBEsol": 0.01, "LDA": 0.01}, {"member": "1 × (NH3 taken up) on each face", "note": "It has left its phase, as it was cut, and its middle fits the monoclinic (P2₁/c) crystal.", "r²SCAN+rVV10": 1.02, "r²SCAN": 1.02, "PBEsol": 0.98, "LDA": 0.96}, {"member": "2 × (NH3 taken up) on each face", "note": "It has left its phase, as it was cut, and its middle fits the monoclinic (P2₁/c) crystal. The first empty level of the film lies so near the vacuum's that it may be a state of the vacuum.", "r²SCAN+rVV10": 0.0, "r²SCAN": 0.0, "PBEsol": 0.0, "LDA": 0.0}, {"member": "1 × (O replaced by 2 F) on each face", "note": "It has left its phase, as it was cut, and its middle fits the monoclinic (P2₁/c) crystal.", "r²SCAN+rVV10": 0.4, "r²SCAN": 0.4, "PBEsol": 0.37, "LDA": 0.37}, {"member": "2 × (O replaced by 2 F) on each face", "note": "It has left its phase, as it was cut, and its middle fits the monoclinic (P2₁/c) crystal.", "r²SCAN+rVV10": 0.0, "r²SCAN": 0.0, "PBEsol": 0.0, "LDA": 0.0}, {"member": "1 × (O replaced by 2 Cl) on each face", "note": "It has left its phase, as it was cut, and its middle fits the polar orthorhombic (Pca2₁) crystal.", "r²SCAN+rVV10": 0.01, "r²SCAN": 0.01, "PBEsol": 0.01, "LDA": 0.01}, {"member": "1 × (O replaced by NH) on each face", "note": "It has left its phase, as it was cut, and its middle fits the monoclinic (P2₁/c) crystal.", "r²SCAN+rVV10": 0.0, "r²SCAN": 0.0, "PBEsol": 0.0, "LDA": 0.0}, {"member": "2 × (O replaced by NH) on each face", "note": "It has left its phase, as it was cut, and its middle fits the monoclinic (P2₁/c) crystal.", "r²SCAN+rVV10": 0.0, "r²SCAN": 0.0, "PBEsol": 0.0, "LDA": 0.0}, {"member": "1 × (3 O replaced by 2 N) on each face", "note": "It has left its phase, as it was cut, and its middle fits the monoclinic (P2₁/c) crystal.", "r²SCAN+rVV10": -0.52, "r²SCAN": -0.52, "PBEsol": -0.47, "LDA": -0.47}, {"member": "1 × (O added as a peroxide) on each face", "note": "It has left its phase, as it was cut, and its middle fits the monoclinic (P2₁/c) crystal.", "r²SCAN+rVV10": 0.0, "r²SCAN": 0.0, "PBEsol": 0.0, "LDA": 0.0}, {"member": "2 × (O added as a peroxide) on each face", "note": "It has left its phase, as it was cut.", "r²SCAN+rVV10": 0.01, "r²SCAN": 0.01, "PBEsol": 0.01, "LDA": 0.01}], "agreement": {"margin": 0.05, "all methods": {"on_each_member's_sign": {"agree": 7, "disagree": 0, "too_close_to_tell": 10}, "on_each_pair's_order": {"agree": 89, "disagree": 0, "too_close_to_tell": 47}}, "r²SCAN against r²SCAN+rVV10": {"on_each_member's_sign": {"agree": 7, "disagree": 0, "too_close_to_tell": 10}, "on_each_pair's_order": {"agree": 90, "disagree": 0, "too_close_to_tell": 46}, "mean_difference": 0.0, "mean_absolute_difference_as_percent_of_the_mean_size": 0.0, "mean_absolute_difference_in_changes_between_members_as_percent_of_their_mean_size": 0.0}, "PBEsol against r²SCAN+rVV10": {"on_each_member's_sign": {"agree": 7, "disagree": 0, "too_close_to_tell": 10}, "on_each_pair's_order": {"agree": 89, "disagree": 0, "too_close_to_tell": 47}, "mean_difference": 0.0, "mean_absolute_difference_as_percent_of_the_mean_size": 4.7, "mean_absolute_difference_in_changes_between_members_as_percent_of_their_mean_size": 5.0}, "LDA against r²SCAN+rVV10": {"on_each_member's_sign": {"agree": 7, "disagree": 0, "too_close_to_tell": 10}, "on_each_pair's_order": {"agree": 89, "disagree": 0, "too_close_to_tell": 47}, "mean_difference": -0.000588, "mean_absolute_difference_as_percent_of_the_mean_size": 5.0, "mean_absolute_difference_in_changes_between_members_as_percent_of_their_mean_size": 5.3}}}, {"quantity": "the film's energy over the compound's usual crystal, against free H2O at 0 K, in meV per cation", "methods_and_checks": ["Single points, in VASP unless another code is named, on r²SCAN+rVV10 structures that the learned potential PET-MAD searched, at 0 K with static nuclei. One-shot HSE06 is HSE06's energy and levels on r²SCAN+rVV10's orbitals, without self-consistency. r²SCAN+rVV10's adsorption energies of water, with no vibrations, against 10 heats measured on oxides' powders: 39% off on average (our mark is 25%), and 10 are too large in size; the changes between them are 59% off (mark 50%), and 26 of 33 go the right way. This missed our marks. r²SCAN+rVV10's adsorption energies of water and ammonia, with no vibrations, against 6 from thermal desorption off single faces of TiO2 and MgO: 24% off on average (our mark is 25%), and 5 are too large in size; the changes between them are 40% off (mark 50%), and 6 of 6 go the right way. This met our marks. r²SCAN+rVV10's surface energies with water, against 7 measured on powders: 62% off on average (our mark is 25%), and 0 are too large in size; the changes between them are 92% off (mark 50%), and 13 of 17 go the right way. This missed our marks. A search with twice the effort, from another seed, found a lower form, by over 0.02 J/m², in 3 of 34 films with an ending or moved ions that keep their phase. The largest gain was 0.09 J/m², or 8% of their mean surface energy. The records give the forms so found, but a film with no such start may have missed as much."], "members": [{"member": "1 × (H2O taken up) on each face", "note": "It has left its phase, as it was cut.", "r²SCAN+rVV10": 212.0, "r²SCAN": 174.0, "PBEsol": 160.3, "LDA": 150.8, "one-shot HSE06": 170.5, "HSE06": 169.6}, {"member": "2 × (H2O taken up) on each face", "note": "It has left its phase, as it was cut.", "r²SCAN+rVV10": -2.8, "r²SCAN": -6.5, "PBEsol": -19.1, "LDA": -125.8, "one-shot HSE06": 18.3, "HSE06": 17.0}, {"member": "3 × (H2O taken up) on each face", "note": "It has left its phase, as it was cut. Some of its molecules are on no cation, and its levels depend on how those are turned, so they aren't compared.", "r²SCAN+rVV10": -110.4, "r²SCAN": -97.3, "PBEsol": -119.7, "LDA": -269.6, "one-shot HSE06": -55.2, "HSE06": -57.4}, {"member": "4 × (H2O taken up) on each face", "note": "It has left its phase, as it was cut. Some of its molecules are on no cation, and its levels depend on how those are turned, so they aren't compared.", "r²SCAN+rVV10": -256.0, "r²SCAN": -223.2, "PBEsol": -258.7, "LDA": -464.7, "one-shot HSE06": -159.7, "HSE06": -163.5}], "agreement": {"margin": 3.0, "all methods": {"on_each_member's_sign": {"agree": 3, "disagree": 1}, "on_each_pair's_order": {"agree": 6, "disagree": 0}}, "r²SCAN against r²SCAN+rVV10": {"on_each_member's_sign": {"agree": 3, "disagree": 0, "too_close_to_tell": 1}, "on_each_pair's_order": {"agree": 6, "disagree": 0}, "mean_difference": 1.05, "mean_absolute_difference_as_percent_of_the_mean_size": 15.1, "mean_absolute_difference_in_changes_between_members_as_percent_of_their_mean_size": 15.2}, "PBEsol against r²SCAN+rVV10": {"on_each_member's_sign": {"agree": 3, "disagree": 0, "too_close_to_tell": 1}, "on_each_pair's_order": {"agree": 6, "disagree": 0}, "mean_difference": -20.0, "mean_absolute_difference_as_percent_of_the_mean_size": 13.8, "mean_absolute_difference_in_changes_between_members_as_percent_of_their_mean_size": 10.2}, "LDA against r²SCAN+rVV10": {"on_each_member's_sign": {"agree": 3, "disagree": 0, "too_close_to_tell": 1}, "on_each_pair's_order": {"agree": 6, "disagree": 0}, "mean_difference": -138.0, "mean_absolute_difference_as_percent_of_the_mean_size": 95.0, "mean_absolute_difference_in_changes_between_members_as_percent_of_their_mean_size": 31.7}, "one-shot HSE06 against r²SCAN+rVV10": {"on_each_member's_sign": {"agree": 3, "disagree": 0, "too_close_to_tell": 1}, "on_each_pair's_order": {"agree": 6, "disagree": 0}, "mean_difference": 32.8, "mean_absolute_difference_as_percent_of_the_mean_size": 36.8, "mean_absolute_difference_in_changes_between_members_as_percent_of_their_mean_size": 29.6}, "HSE06 against r²SCAN+rVV10": {"on_each_member's_sign": {"agree": 3, "disagree": 0, "too_close_to_tell": 1}, "on_each_pair's_order": {"agree": 6, "disagree": 0}, "mean_difference": 30.7, "mean_absolute_difference_as_percent_of_the_mean_size": 35.7, "mean_absolute_difference_in_changes_between_members_as_percent_of_their_mean_size": 29.0}}}, {"quantity": "the film's energy over the compound's usual crystal, against free HF at 0 K, in meV per cation", "methods_and_checks": ["Single points, in VASP unless another code is named, on r²SCAN+rVV10 structures that the learned potential PET-MAD searched, at 0 K with static nuclei. One-shot HSE06 is HSE06's energy and levels on r²SCAN+rVV10's orbitals, without self-consistency. It hasn't been checked against measurements. A search with twice the effort, from another seed, found a lower form, by over 0.02 J/m², in 3 of 34 films with an ending or moved ions that keep their phase. The largest gain was 0.09 J/m², or 8% of their mean surface energy. The records give the forms so found, but a film with no such start may have missed as much."], "members": [{"member": "1 × (HF taken up) on each face", "note": "It has left its phase, as it was cut.", "r²SCAN+rVV10": 101.3, "r²SCAN": 56.1, "PBEsol": 63.1, "LDA": 64.4, "one-shot HSE06": 56.7, "HSE06": 55.8}, {"member": "2 × (HF taken up) on each face", "note": "It has left its phase, as it was cut.", "r²SCAN+rVV10": -245.2, "r²SCAN": -263.9, "PBEsol": -230.9, "LDA": -315.3, "one-shot HSE06": -238.7, "HSE06": -239.6}], "agreement": {"margin": 3.0, "all methods": {"on_each_member's_sign": {"agree": 2, "disagree": 0}, "on_each_pair's_order": {"agree": 1, "disagree": 0}}, "r²SCAN against r²SCAN+rVV10": {"on_each_member's_sign": {"agree": 2, "disagree": 0}, "on_each_pair's_order": {"agree": 1, "disagree": 0}, "mean_difference": -31.9, "mean_absolute_difference_as_percent_of_the_mean_size": 18.4, "mean_absolute_difference_in_changes_between_members_as_percent_of_their_mean_size": 7.6}, "PBEsol against r²SCAN+rVV10": {"on_each_member's_sign": {"agree": 2, "disagree": 0}, "on_each_pair's_order": {"agree": 1, "disagree": 0}, "mean_difference": -12.0, "mean_absolute_difference_as_percent_of_the_mean_size": 15.2, "mean_absolute_difference_in_changes_between_members_as_percent_of_their_mean_size": 15.2}, "LDA against r²SCAN+rVV10": {"on_each_member's_sign": {"agree": 2, "disagree": 0}, "on_each_pair's_order": {"agree": 1, "disagree": 0}, "mean_difference": -53.5, "mean_absolute_difference_as_percent_of_the_mean_size": 30.9, "mean_absolute_difference_in_changes_between_members_as_percent_of_their_mean_size": 9.6}, "one-shot HSE06 against r²SCAN+rVV10": {"on_each_member's_sign": {"agree": 2, "disagree": 0}, "on_each_pair's_order": {"agree": 1, "disagree": 0}, "mean_difference": -19.0, "mean_absolute_difference_as_percent_of_the_mean_size": 14.7, "mean_absolute_difference_in_changes_between_members_as_percent_of_their_mean_size": 14.7}, "HSE06 against r²SCAN+rVV10": {"on_each_member's_sign": {"agree": 2, "disagree": 0}, "on_each_pair's_order": {"agree": 1, "disagree": 0}, "mean_difference": -20.0, "mean_absolute_difference_as_percent_of_the_mean_size": 14.7, "mean_absolute_difference_in_changes_between_members_as_percent_of_their_mean_size": 14.7}}}, {"quantity": "the film's energy over the compound's usual crystal, against free HCl at 0 K, in meV per cation", "methods_and_checks": ["Single points, in VASP unless another code is named, on r²SCAN+rVV10 structures that the learned potential PET-MAD searched, at 0 K with static nuclei. One-shot HSE06 is HSE06's energy and levels on r²SCAN+rVV10's orbitals, without self-consistency. It hasn't been checked against measurements. A search with twice the effort, from another seed, found a lower form, by over 0.02 J/m², in 3 of 34 films with an ending or moved ions that keep their phase. The largest gain was 0.09 J/m², or 8% of their mean surface energy. The records give the forms so found, but a film with no such start may have missed as much."], "members": [{"member": "1 × (HCl taken up) on each face", "note": "It has left its phase, as it was cut, and its middle fits the monoclinic (P2₁/c) crystal.", "r²SCAN+rVV10": 156.8, "r²SCAN": 129.2, "PBEsol": 116.6, "LDA": 114.0, "one-shot HSE06": 121.8, "HSE06": 121.7}, {"member": "2 × (HCl taken up) on each face", "note": "It has left its phase, as it was cut, and its middle fits the polar orthorhombic (Pca2₁) crystal.", "r²SCAN+rVV10": -28.7, "r²SCAN": -4.2, "PBEsol": -10.6, "LDA": -96.3, "one-shot HSE06": 35.5, "HSE06": 34.5}], "agreement": {"margin": 3.0, "all methods": {"on_each_member's_sign": {"agree": 1, "disagree": 1}, "on_each_pair's_order": {"agree": 1, "disagree": 0}}, "r²SCAN against r²SCAN+rVV10": {"on_each_member's_sign": {"agree": 2, "disagree": 0}, "on_each_pair's_order": {"agree": 1, "disagree": 0}, "mean_difference": -1.55, "mean_absolute_difference_as_percent_of_the_mean_size": 28.1, "mean_absolute_difference_in_changes_between_members_as_percent_of_their_mean_size": 28.1}, "PBEsol against r²SCAN+rVV10": {"on_each_member's_sign": {"agree": 2, "disagree": 0}, "on_each_pair's_order": {"agree": 1, "disagree": 0}, "mean_difference": -11.1, "mean_absolute_difference_as_percent_of_the_mean_size": 31.4, "mean_absolute_difference_in_changes_between_members_as_percent_of_their_mean_size": 31.4}, "LDA against r²SCAN+rVV10": {"on_each_member's_sign": {"agree": 2, "disagree": 0}, "on_each_pair's_order": {"agree": 1, "disagree": 0}, "mean_difference": -55.2, "mean_absolute_difference_as_percent_of_the_mean_size": 59.5, "mean_absolute_difference_in_changes_between_members_as_percent_of_their_mean_size": 13.4}, "one-shot HSE06 against r²SCAN+rVV10": {"on_each_member's_sign": {"agree": 1, "disagree": 1}, "on_each_pair's_order": {"agree": 1, "disagree": 0}, "mean_difference": 14.6, "mean_absolute_difference_as_percent_of_the_mean_size": 53.5, "mean_absolute_difference_in_changes_between_members_as_percent_of_their_mean_size": 53.5}, "HSE06 against r²SCAN+rVV10": {"on_each_member's_sign": {"agree": 1, "disagree": 1}, "on_each_pair's_order": {"agree": 1, "disagree": 0}, "mean_difference": 14.0, "mean_absolute_difference_as_percent_of_the_mean_size": 53.0, "mean_absolute_difference_in_changes_between_members_as_percent_of_their_mean_size": 53.0}}}, {"quantity": "the film's energy over the compound's usual crystal, against free NH3 at 0 K, in meV per cation", "methods_and_checks": ["Single points, in VASP unless another code is named, on r²SCAN+rVV10 structures that the learned potential PET-MAD searched, at 0 K with static nuclei. One-shot HSE06 is HSE06's energy and levels on r²SCAN+rVV10's orbitals, without self-consistency. r²SCAN+rVV10's adsorption energies of water, with no vibrations, against 10 heats measured on oxides' powders: 39% off on average (our mark is 25%), and 10 are too large in size; the changes between them are 59% off (mark 50%), and 26 of 33 go the right way. This missed our marks. r²SCAN+rVV10's adsorption energies of water and ammonia, with no vibrations, against 6 from thermal desorption off single faces of TiO2 and MgO: 24% off on average (our mark is 25%), and 5 are too large in size; the changes between them are 40% off (mark 50%), and 6 of 6 go the right way. This met our marks. r²SCAN+rVV10's surface energies with water, against 7 measured on powders: 62% off on average (our mark is 25%), and 0 are too large in size; the changes between them are 92% off (mark 50%), and 13 of 17 go the right way. This missed our marks. A search with twice the effort, from another seed, found a lower form, by over 0.02 J/m², in 3 of 34 films with an ending or moved ions that keep their phase. The largest gain was 0.09 J/m², or 8% of their mean surface energy. The records give the forms so found, but a film with no such start may have missed as much."], "members": [{"member": "1 × (NH3 taken up) on each face", "note": "It has left its phase, as it was cut, and its middle fits the monoclinic (P2₁/c) crystal.", "r²SCAN+rVV10": 292.5, "r²SCAN": 256.5, "PBEsol": 234.5, "LDA": 235.7, "one-shot HSE06": 247.8, "HSE06": 247.1}, {"member": "2 × (NH3 taken up) on each face", "note": "It has left its phase, as it was cut, and its middle fits the monoclinic (P2₁/c) crystal. The first empty level of the film lies so near the vacuum's that it may be a state of the vacuum.", "r²SCAN+rVV10": 178.0, "r²SCAN": 184.4, "PBEsol": 130.8, "LDA": 31.8, "one-shot HSE06": 206.1, "HSE06": 204.3}], "agreement": {"margin": 3.0, "all methods": {"on_each_member's_sign": {"agree": 2, "disagree": 0}, "on_each_pair's_order": {"agree": 1, "disagree": 0}}, "r²SCAN against r²SCAN+rVV10": {"on_each_member's_sign": {"agree": 2, "disagree": 0}, "on_each_pair's_order": {"agree": 1, "disagree": 0}, "mean_difference": -14.8, "mean_absolute_difference_as_percent_of_the_mean_size": 9.0, "mean_absolute_difference_in_changes_between_members_as_percent_of_their_mean_size": 37.0}, "PBEsol against r²SCAN+rVV10": {"on_each_member's_sign": {"agree": 2, "disagree": 0}, "on_each_pair's_order": {"agree": 1, "disagree": 0}, "mean_difference": -52.6, "mean_absolute_difference_as_percent_of_the_mean_size": 22.4, "mean_absolute_difference_in_changes_between_members_as_percent_of_their_mean_size": 9.4}, "LDA against r²SCAN+rVV10": {"on_each_member's_sign": {"agree": 2, "disagree": 0}, "on_each_pair's_order": {"agree": 1, "disagree": 0}, "mean_difference": -102.0, "mean_absolute_difference_as_percent_of_the_mean_size": 43.1, "mean_absolute_difference_in_changes_between_members_as_percent_of_their_mean_size": 78.1}, "one-shot HSE06 against r²SCAN+rVV10": {"on_each_member's_sign": {"agree": 2, "disagree": 0}, "on_each_pair's_order": {"agree": 1, "disagree": 0}, "mean_difference": -8.3, "mean_absolute_difference_as_percent_of_the_mean_size": 15.5, "mean_absolute_difference_in_changes_between_members_as_percent_of_their_mean_size": 63.6}, "HSE06 against r²SCAN+rVV10": {"on_each_member's_sign": {"agree": 2, "disagree": 0}, "on_each_pair's_order": {"agree": 1, "disagree": 0}, "mean_difference": -9.55, "mean_absolute_difference_as_percent_of_the_mean_size": 15.2, "mean_absolute_difference_in_changes_between_members_as_percent_of_their_mean_size": 62.6}}}, {"quantity": "the film's energy over the compound's usual crystal, against free HF and H2O at 0 K, in meV per cation", "methods_and_checks": ["Single points, in VASP unless another code is named, on r²SCAN+rVV10 structures that the learned potential PET-MAD searched, at 0 K with static nuclei. One-shot HSE06 is HSE06's energy and levels on r²SCAN+rVV10's orbitals, without self-consistency. It hasn't been checked against measurements. A search with twice the effort, from another seed, found a lower form, by over 0.02 J/m², in 3 of 34 films with an ending or moved ions that keep their phase. The largest gain was 0.09 J/m², or 8% of their mean surface energy. The records give the forms so found, but a film with no such start may have missed as much."], "members": [{"member": "1 × (O replaced by 2 F) on each face", "note": "It has left its phase, as it was cut, and its middle fits the monoclinic (P2₁/c) crystal.", "r²SCAN+rVV10": 26.1, "r²SCAN": -23.4, "PBEsol": -2.5, "LDA": 9.1, "one-shot HSE06": -21.0, "HSE06": -21.6}, {"member": "2 × (O replaced by 2 F) on each face", "note": "It has left its phase, as it was cut, and its middle fits the monoclinic (P2₁/c) crystal.", "r²SCAN+rVV10": -359.2, "r²SCAN": -391.6, "PBEsol": -334.7, "LDA": -397.8, "one-shot HSE06": -365.5, "HSE06": -366.8}], "agreement": {"margin": 3.0, "all methods": {"on_each_member's_sign": {"agree": 1, "disagree": 1}, "on_each_pair's_order": {"agree": 1, "disagree": 0}}, "r²SCAN against r²SCAN+rVV10": {"on_each_member's_sign": {"agree": 1, "disagree": 1}, "on_each_pair's_order": {"agree": 1, "disagree": 0}, "mean_difference": -41.0, "mean_absolute_difference_as_percent_of_the_mean_size": 21.3, "mean_absolute_difference_in_changes_between_members_as_percent_of_their_mean_size": 4.4}, "PBEsol against r²SCAN+rVV10": {"on_each_member's_sign": {"agree": 1, "disagree": 0, "too_close_to_tell": 1}, "on_each_pair's_order": {"agree": 1, "disagree": 0}, "mean_difference": -2.05, "mean_absolute_difference_as_percent_of_the_mean_size": 13.8, "mean_absolute_difference_in_changes_between_members_as_percent_of_their_mean_size": 13.8}, "LDA against r²SCAN+rVV10": {"on_each_member's_sign": {"agree": 2, "disagree": 0}, "on_each_pair's_order": {"agree": 1, "disagree": 0}, "mean_difference": -27.8, "mean_absolute_difference_as_percent_of_the_mean_size": 14.4, "mean_absolute_difference_in_changes_between_members_as_percent_of_their_mean_size": 5.6}, "one-shot HSE06 against r²SCAN+rVV10": {"on_each_member's_sign": {"agree": 1, "disagree": 1}, "on_each_pair's_order": {"agree": 1, "disagree": 0}, "mean_difference": -26.7, "mean_absolute_difference_as_percent_of_the_mean_size": 13.9, "mean_absolute_difference_in_changes_between_members_as_percent_of_their_mean_size": 10.6}, "HSE06 against r²SCAN+rVV10": {"on_each_member's_sign": {"agree": 1, "disagree": 1}, "on_each_pair's_order": {"agree": 1, "disagree": 0}, "mean_difference": -27.7, "mean_absolute_difference_as_percent_of_the_mean_size": 14.4, "mean_absolute_difference_in_changes_between_members_as_percent_of_their_mean_size": 10.4}}}, {"quantity": "the film's energy over the compound's usual crystal, against free NH3 and H2O at 0 K, in meV per cation", "methods_and_checks": ["Single points, in VASP unless another code is named, on r²SCAN+rVV10 structures that the learned potential PET-MAD searched, at 0 K with static nuclei. One-shot HSE06 is HSE06's energy and levels on r²SCAN+rVV10's orbitals, without self-consistency. It hasn't been checked against measurements. A search with twice the effort, from another seed, found a lower form, by over 0.02 J/m², in 3 of 34 films with an ending or moved ions that keep their phase. The largest gain was 0.09 J/m², or 8% of their mean surface energy. The records give the forms so found, but a film with no such start may have missed as much."], "members": [{"member": "1 × (O replaced by NH) on each face", "note": "It has left its phase, as it was cut, and its middle fits the monoclinic (P2₁/c) crystal.", "r²SCAN+rVV10": 702.8, "r²SCAN": 641.7, "PBEsol": 616.3, "LDA": 689.8, "one-shot HSE06": 600.7, "HSE06": 601.6}, {"member": "2 × (O replaced by NH) on each face", "note": "It has left its phase, as it was cut, and its middle fits the monoclinic (P2₁/c) crystal.", "r²SCAN+rVV10": 873.0, "r²SCAN": 819.9, "PBEsol": 757.0, "LDA": 825.6, "one-shot HSE06": 756.8, "HSE06": 757.6}, {"member": "1 × (3 O replaced by 2 N) on each face", "note": "It has left its phase, as it was cut, and its middle fits the monoclinic (P2₁/c) crystal.", "r²SCAN+rVV10": 1463.1, "r²SCAN": 1388.7, "PBEsol": 1266.3, "LDA": 1396.6, "one-shot HSE06": 1281.1, "HSE06": 1281.6}], "agreement": {"margin": 3.0, "all methods": {"on_each_member's_sign": {"agree": 3, "disagree": 0}, "on_each_pair's_order": {"agree": 3, "disagree": 0}}, "r²SCAN against r²SCAN+rVV10": {"on_each_member's_sign": {"agree": 3, "disagree": 0}, "on_each_pair's_order": {"agree": 3, "disagree": 0}, "mean_difference": -62.9, "mean_absolute_difference_as_percent_of_the_mean_size": 6.2, "mean_absolute_difference_in_changes_between_members_as_percent_of_their_mean_size": 2.8}, "PBEsol against r²SCAN+rVV10": {"on_each_member's_sign": {"agree": 3, "disagree": 0}, "on_each_pair's_order": {"agree": 3, "disagree": 0}, "mean_difference": -133.0, "mean_absolute_difference_as_percent_of_the_mean_size": 13.1, "mean_absolute_difference_in_changes_between_members_as_percent_of_their_mean_size": 14.5}, "LDA against r²SCAN+rVV10": {"on_each_member's_sign": {"agree": 3, "disagree": 0}, "on_each_pair's_order": {"agree": 3, "disagree": 0}, "mean_difference": -42.3, "mean_absolute_difference_as_percent_of_the_mean_size": 4.2, "mean_absolute_difference_in_changes_between_members_as_percent_of_their_mean_size": 7.0}, "one-shot HSE06 against r²SCAN+rVV10": {"on_each_member's_sign": {"agree": 3, "disagree": 0}, "on_each_pair's_order": {"agree": 3, "disagree": 0}, "mean_difference": -133.0, "mean_absolute_difference_as_percent_of_the_mean_size": 13.2, "mean_absolute_difference_in_changes_between_members_as_percent_of_their_mean_size": 10.5}, "HSE06 against r²SCAN+rVV10": {"on_each_member's_sign": {"agree": 3, "disagree": 0}, "on_each_pair's_order": {"agree": 3, "disagree": 0}, "mean_difference": -133.0, "mean_absolute_difference_as_percent_of_the_mean_size": 13.1, "mean_absolute_difference_in_changes_between_members_as_percent_of_their_mean_size": 10.6}}}, {"quantity": "the film's energy over the compound's usual crystal, against free O2 at 0 K, in meV per cation", "methods_and_checks": ["Single points, in VASP unless another code is named, on r²SCAN+rVV10 structures that the learned potential PET-MAD searched, at 0 K with static nuclei. One-shot HSE06 is HSE06's energy and levels on r²SCAN+rVV10's orbitals, without self-consistency. It hasn't been checked against measurements. A search with twice the effort, from another seed, found a lower form, by over 0.02 J/m², in 3 of 34 films with an ending or moved ions that keep their phase. The largest gain was 0.09 J/m², or 8% of their mean surface energy. The records give the forms so found, but a film with no such start may have missed as much."], "members": [{"member": "1 × (O added as a peroxide) on each face", "note": "It has left its phase, as it was cut, and its middle fits the monoclinic (P2₁/c) crystal.", "r²SCAN+rVV10": 513.9, "r²SCAN": 466.2, "PBEsol": 427.5, "LDA": 454.7, "one-shot HSE06": 464.0, "HSE06": 461.8}, {"member": "2 × (O added as a peroxide) on each face", "note": "It has left its phase, as it was cut.", "r²SCAN+rVV10": 588.0, "r²SCAN": 554.1, "PBEsol": 484.5, "LDA": 466.1, "one-shot HSE06": 559.8, "HSE06": 555.5}], "agreement": {"margin": 3.0, "all methods": {"on_each_member's_sign": {"agree": 2, "disagree": 0}, "on_each_pair's_order": {"agree": 1, "disagree": 0}}, "r²SCAN against r²SCAN+rVV10": {"on_each_member's_sign": {"agree": 2, "disagree": 0}, "on_each_pair's_order": {"agree": 1, "disagree": 0}, "mean_difference": -40.8, "mean_absolute_difference_as_percent_of_the_mean_size": 7.4, "mean_absolute_difference_in_changes_between_members_as_percent_of_their_mean_size": 18.6}, "PBEsol against r²SCAN+rVV10": {"on_each_member's_sign": {"agree": 2, "disagree": 0}, "on_each_pair's_order": {"agree": 1, "disagree": 0}, "mean_difference": -94.9, "mean_absolute_difference_as_percent_of_the_mean_size": 17.2, "mean_absolute_difference_in_changes_between_members_as_percent_of_their_mean_size": 23.1}, "LDA against r²SCAN+rVV10": {"on_each_member's_sign": {"agree": 2, "disagree": 0}, "on_each_pair's_order": {"agree": 1, "disagree": 0}, "mean_difference": -90.5, "mean_absolute_difference_as_percent_of_the_mean_size": 16.4, "mean_absolute_difference_in_changes_between_members_as_percent_of_their_mean_size": 84.6}, "one-shot HSE06 against r²SCAN+rVV10": {"on_each_member's_sign": {"agree": 2, "disagree": 0}, "on_each_pair's_order": {"agree": 1, "disagree": 0}, "mean_difference": -39.1, "mean_absolute_difference_as_percent_of_the_mean_size": 7.1, "mean_absolute_difference_in_changes_between_members_as_percent_of_their_mean_size": 29.3}, "HSE06 against r²SCAN+rVV10": {"on_each_member's_sign": {"agree": 2, "disagree": 0}, "on_each_pair's_order": {"agree": 1, "disagree": 0}, "mean_difference": -42.3, "mean_absolute_difference_as_percent_of_the_mean_size": 7.7, "mean_absolute_difference_in_changes_between_members_as_percent_of_their_mean_size": 26.5}}}]}